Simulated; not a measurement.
{"formula": "Sr3NiInO6", "space_group": "C2/c", "property": "magnetic ground state among collinear orders", "method": {"name": "r²SCAN+U (U = 2.4 eV on Ni)", "program": "dft", "known_error": "On oxides and halides with a U in our tests, it told rightly whether a magnet has a net moment or is an antiferromagnet in 158 of 184, missed measured ordered moments by 0.3 μB on average, and gave an order to 10 of 11 that really have none. Its competing phases and elements may have used any of our builds. Put on one zero, their energies agreed within 0.13 meV per atom in nine of ten, but about one magnetic run in fifty ended in another state."}, "notes": ["The moments are spins alone, and a site's is that within a sphere whose radius is about 0.4 of its atom's shortest bond.", "A label such as O1 counts that element's sites, in the structure's order.", "In our tests on oxides, the gap in r²SCAN with a U missed measured ones by 0.5 eV on average, and was about as often too wide as too narrow."], "caution": "Some of these results are doubtful; see the notes after them.", "structure": {"cell": {"a": 9.063, "b": 9.616, "c": 6.85, "beta": 92.45}, "sites": [["Sr", "4e", 0, 0.1192, 0.25], ["Sr", "8f", 0.1865, 0.4333, 0.3794], ["Ni", "4c", 0.25, 0.25, 0], ["In", "4e", 0, 0.7446, 0.25], ["O", "8f", 0.0696, 0.3469, 0.0451], ["O", "8f", 0.1258, 0.0929, 0.9136], ["O", "8f", 0.2221, 0.3214, 0.7048]], "relaxed_in": "r²SCAN+U (U = 2.4 eV on Ni)", "starting_structure": "a calculated one from the Alexandria database"}, "values": {"magnetic_order": "ferromagnetic", "kind_of_order_is_decided_in_this_method": false, "net_moment_μB_per_formula_unit": 1.0, "magnetisation_T": 0.078, "site_moments_μB": {"Ni": 0.98, "O1": -0.06, "O2": -0.04, "O3": 0.09}, "list_of_orders": [{"order": "parallel spins", "energy_meV_per_magnetic_atom": 0}, {"order": "spins opposed in none of the Ni–Ni pairs at 5.56 Å, all at 5.80 Å, half at 5.90 Å and half at 6.61 Å", "energy_meV_per_magnetic_atom": 0.4}, {"order": "spins opposed in half of the Ni–Ni pairs at 5.56 Å, half at 5.80 Å, half at 5.90 Å and none at 6.61 Å", "energy_meV_per_magnetic_atom": 0.5}, {"order": "spins opposed in none of the Ni–Ni pairs at 5.56 Å, none at 5.80 Å, all at 5.90 Å and all at 6.61 Å", "energy_meV_per_magnetic_atom": 1.1}, {"order": "spins opposed in all of the Ni–Ni pairs at 5.56 Å, none at 5.80 Å, half at 5.90 Å and half at 6.61 Å", "energy_meV_per_magnetic_atom": 1.5}]}, "ground_state": {"method": "r²SCAN+U", "program": "dft", "energy_above_hull_meV_per_atom": 0}, "notes_on_the_results": {"notes": ["By their coarse meshes of k-points, the list's energies can be several meV off.", "The magnetic order is undecided, since the lowest states are too close to rank with confidence. One of them has opposed spins and no net moment, and the values are for another.", "This is the lowest state found from nine collinear starts. The list's distances and energies, per Ni, are from rougher runs with fewer k-points, on the structure relaxed from parallel spins. With the full k-points, and relaxed only where that promised a gain, the best other state lies 0.4 meV per Ni higher. The gap depends on the order: in r²SCAN+U and on the same k-points, another state, with opposed spins and no net moment, has a gap that is 0.17 eV wider. In the rougher runs, an opposed order at +1.4 meV per Ni has a gap in r²SCAN+U that is 0.26 eV wider than parallel spins'. The list leaves out further states, from +1.4 up.", "The electrons with a U may settle in several states, and this is the lowest that a search found in this cell. A run that starts from free atoms' orbitals, with high parallel spins, ends instead in another insulating state with moments of 2.0 μB. That lies 67 meV per atom above the lowest state that a search of the orbitals finds, with both on a starting guess that a learned potential had relaxed and DFT hadn't."]}}